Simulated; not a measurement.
{"molecule": "ZrCpMe3", "what": "How (cyclopentadienyl)trimethylzirconium ionises, takes up an electron and breaks into ions, in the gas", "formula": "C8H14Zr", "ligands": {"Cp": "cyclopentadienyl", "Me": "methyl"}, "about": "Each species is calculated as one molecule in vacuum, in its lowest form found. Molecules are chosen to fill series, and some have never been made.", "series": ["The ions of MCpMe3, in the gas", "The ions of ZrCpX3, in the gas", "The ions of ZrCp₄₋ₙMeₙ, in the gas", "The ions of ZrCpMeₙ, in the gas", "Ions by the loss of Cp from MCpMe3, in the gas", "Ions by the loss of Cp from ZrCpX3, in the gas", "Ions by the loss of Cp from ZrCpMeₙ, in the gas", "Ions by the loss of Me from MCpMe3, in the gas", "Ions by the loss of X from ZrCpX3, in the gas", "Ions by the loss of Me from ZrCp₄₋ₙMeₙ, in the gas", "Ions by the loss of Me from ZrCpMeₙ, in the gas"], "method": {"program": "PySCF 2.15.1, with density fitting. Our own code converges most of its orbitals, by direct minimisation, moves the atoms, and does some of its sums in a faster order.", "structures": "Relaxed in ωB97X-D3(BJ) and def2-TZVP (def2-SVP on C and H past 12 atoms), with core potentials beyond Kr, and with diffuse s and p functions for an anion. Differences of its forces gave the harmonic vibrations. Hirshfeld's charges and spins rest on spherical, spin-restricted Hartree–Fock atoms in their ground configurations, with fractional fillings.", "search": "A neutral's shapes, conformers and spins were searched with the learned potential OrbMol-v2, and then with DFT. Each ion was relaxed in its likely spins, first in def2-SVP, from the neutral's structure, from forms that the potential proposed and, with up to 8 atoms, from stretched and bent ones. It's the lowest form that any start reached, even if its bonds changed. Other isomers weren't searched for, and may lie lower.", "energies": "Differences of single points on those structures, with all electrons and scalar relativity (X2C), in x2c-TZVPPall with diffuse s, p and d functions (on H, x2c-TZVPall with a diffuse s). Each electronic state is the lowest found in ωB97X-D3(BJ), and the other methods start from it. Open shells are unrestricted, and so is a singlet where that was found to lower it. The main method is ωB97M-V, whose VV10 term is added after convergence, and B2GP-PLYP is a double hybrid. Each species has the spin that is lowest in ωB97M-V, unless all three other functionals put another lower. PBE0, and r²SCAN more so, tend to spread a hole or an extra electron too widely, which makes such ions too stable. An anion counts only if it holds its electron, in ωB97M-V and at its own structure, since the energy of one that doesn't depends on the basis.", "shared_terms": "Every method's value includes the same spin–orbit shift, from two-component X2C with Boettger's screening, in a split-valence basis, with 30% exact and 70% non-collinear Slater exchange, whose spin part is scaled where a transition metal's spin would otherwise change. In tests that scaling itself lowered a state by up to 0.14 eV (2% of an ionisation energy), and which states had it isn't recorded. The shift can also miss much of a degenerate level's lowering, which matters most in small radicals of heavy metals. Adiabatic values and thresholds are for 0 K, with the same unscaled zero-point energies. Vertical ones have none. An affinity is positive where the anion lies below the neutral.", "neutrals_whose_search_was_refined_in_PBE0-D3(BJ)_in_dft": ["ZrCpMe3", "ZrMe3", "Cp", "ZrCpMe2", "CH3"]}, "checks_against_measurements": ["On 24 measured vertical ionisation energies of transition metals' compounds (d⁰ and d¹⁰ halides and oxides, metallocenes and two carbonyls), ωB97M-V is off by a mean of 0.22 eV (2.3%), which passes the limit of 5% that was set beforehand, as do its trends. It had no case like this one, so this counts as unchecked.", "On 23 measured adiabatic ionisation energies of transition metals' compounds (small oxides, carbonyls, Cp compounds and three monofluorides), ωB97M-V is off by a mean of 0.22 eV (2.9%), which passes the limit of 5% that was set beforehand, as do its trends. It had no case like this one, so this counts as unchecked.", "On 36 measured adiabatic electron affinities of transition metals' compounds (mostly oxides and carbonyls, with only two halides), ωB97M-V is off by a mean of 0.20 eV (9.8%), which passes the limit of 12% that was set beforehand, as do its trends. It had no case like this one, so this counts as unchecked.", "On 14 measured vertical detachment energies (two thirds of them of metal halides' closed-shell anions), ωB97M-V is off by a mean of 0.13 eV (2.7%), but that is too few to judge. It gave no value for 1 more. Its mean signed error is -2.0%, and its largest is 0.22 eV. Its differences between related molecules are 17% off, and 5 of the 5 that are clearly not zero have the right sign. The other methods' mean errors are PBE0-D3(BJ) 11.1% on 14, r²SCAN-D4 15.0% on 14, B2GP-PLYP-D3(BJ) 5.4% on 14, CCSD(T) 1.2% on 14.", "On 16 measured thresholds of dissociative ionisation (of halomethanes, three hydrides and three carbonyls), ωB97M-V is off by a mean of 0.25 eV (2.1%), which passes the limit of 3% that was set beforehand, as do its trends. It had no case like this one, so this counts as unchecked.", "Vertical affinities and the other thresholds have no check of their own."], "check_of_the_search": "120 of these molecules, of up to 25 atoms, were drawn at random and calculated again from other starts, with twice the search. Of 63 main-group ones, 59 kept their ionisation energies and adiabatic affinity within 0.05 eV (about 0.5% of an ionisation energy), and in 1 a value changed by over 0.2 eV or only one search found the ion. Of 57 with a transition metal, 54 kept their ionisation energies and adiabatic affinity within 0.05 eV (about 0.5% of an ionisation energy), and in none a value changed by over 0.2 eV or only one search found the ion.", "check_in_a_second_code": "Psi4 1.11 repeated ωB97M-V's single points for 56 small molecules drawn at random, from its own first guess and with no search for the electronic state. Of 99 adiabatic ionisation energies and affinities, 88 agree within 0.02 eV (about 0.2% of an ionisation energy, or 1% of an affinity), and 9 differ by over 0.1 eV. In 8 of those Psi4's total energies are the higher, as they would be if it stopped in a higher state. The median difference is 0.3 meV. ", "doubts": ["Some of these results are doubtful; see the notes after them."], "ionisation": {"vertical_ionisation_energy": {"eV": {"ωB97M-V": 9.0, "PBE0-D3(BJ)": 8.55, "r²SCAN-D4": 8.29, "B2GP-PLYP-D3(BJ)": 8.83}, "agreement": "They agree on its sign, and span 0.71 eV (8% of ωB97M-V's).", "of_which_eV": {"spin–orbit": -0.02}}, "adiabatic_ionisation_energy": {"eV": {"ωB97M-V": 8.21, "PBE0-D3(BJ)": 8.02, "r²SCAN-D4": 7.92, "B2GP-PLYP-D3(BJ)": 8.1}, "agreement": "They agree on its sign, and span 0.29 eV (4% of ωB97M-V's).", "of_which_eV": {"zero-point": -0.04, "spin–orbit": 0.0}}, "the_ion's_relaxation_from_the_neutral's_structure_in_ωB97M-V_eV": -0.77, "the_orbital_that_is_emptied_in_ωB97M-V": {"percent_on": {"C 2p": 82, "Zr 4d": 10}, "rms_radius_Å": 2.3, "without_that_electron_it_is_a": "doublet"}}, "attachment": {"adiabatic_electron_affinity": {"eV": {"ωB97M-V": 0.09, "PBE0-D3(BJ)": 0.07, "r²SCAN-D4": 0.11, "B2GP-PLYP-D3(BJ)": 0.02}, "agreement": "They leave its sign open, as one is within 0.05 eV of zero, and span 0.09 eV (100% of ωB97M-V's).", "of_which_eV": {"zero-point": 0.07, "spin–orbit": 0.0}}, "anion's_vertical_detachment_energy": {"eV": {"ωB97M-V": 0.62, "PBE0-D3(BJ)": 0.62, "r²SCAN-D4": 0.65, "B2GP-PLYP-D3(BJ)": 0.55}, "agreement": "They agree on its sign, and span 0.10 eV (16% of ωB97M-V's).", "of_which_eV": {"spin–orbit": 0.0}}, "the_extra_electron's_orbital_in_the_relaxed_anion_in_ωB97M-V": {"percent_on": {"Zr 4d": 76, "C 2p": 12, "H 1s": 5, "Zr 5s": 4}, "rms_radius_Å": 1.8, "without_that_electron_it_is_a": "singlet"}, "notes": ["At the neutral's structure, ZrCpMe3⁻ isn't bound in these calculations, so no vertical affinity is given."]}, "breaking": {"a_threshold_is": "The least energy that an electron has to bring, for two parts at rest in their lowest forms. An ion can appear later than that, since no barrier or rate of breaking is calculated, and attachment happens only at the molecule's resonances, which aren't calculated either. A negative threshold means that the step gives out energy. To break a bond into neutrals or an ion pair, an electron usually has to excite the molecule first, which can take several eV more than the energy given. Only the breaks that are listed were calculated, and another, such as one within a ligand or the loss of H2 or HX, may need less.", "breaks": [{"parts": [{"species": "ZrMe3", "name": "trimethylzirconium", "spins": {"ZrMe3": "doublet", "ZrMe3⁺": "singlet", "ZrMe3⁻": "singlet"}, "in_ωB97M-V_eV": {"adiabatic ionisation energy": 6.28, "adiabatic electron affinity": 0.45}}, {"species": "Cp", "name": "cyclopentadienyl radical", "spins": {"Cp": "doublet", "Cp⁺": "triplet", "Cp⁻": "singlet"}, "in_ωB97M-V_eV": {"adiabatic ionisation energy": 8.32, "adiabatic electron affinity": 1.78}}], "thresholds": [{"bond dissociation energy at 0 K": "ZrCpMe3 → ZrMe3 + Cp", "eV": {"ωB97M-V": 4.5, "PBE0-D3(BJ)": 4.33, "r²SCAN-D4": 4.2, "B2GP-PLYP-D3(BJ)": 4.64}, "agreement": "They agree on its sign, and span 0.44 eV (10% of ωB97M-V's).", "of_which_eV": {"zero-point": -0.22, "spin–orbit": 0.0}}, {"dissociative ionisation": "e⁻ + ZrCpMe3 → ZrMe3⁺ + Cp + 2 e⁻", "eV": {"ωB97M-V": 10.78, "PBE0-D3(BJ)": 10.6, "r²SCAN-D4": 10.47, "B2GP-PLYP-D3(BJ)": 10.92}, "agreement": "They agree on its sign, and span 0.45 eV (4% of ωB97M-V's).", "of_which_eV": {"zero-point": -0.2, "spin–orbit": 0.0}, "dissociation_energy_of_ZrCpMe3⁺_into_these_in_ωB97M-V_eV": 2.57}, {"dissociative ionisation": "e⁻ + ZrCpMe3 → ZrMe3 + Cp⁺ + 2 e⁻", "eV": {"ωB97M-V": 12.82, "PBE0-D3(BJ)": 12.58, "r²SCAN-D4": 12.4, "B2GP-PLYP-D3(BJ)": 12.83}, "agreement": "They agree on its sign, and span 0.43 eV (3% of ωB97M-V's).", "of_which_eV": {"zero-point": -0.14, "spin–orbit": 0.0}, "dissociation_energy_of_ZrCpMe3⁺_into_these_in_ωB97M-V_eV": 4.61}, {"dissociative attachment": "e⁻ + ZrCpMe3 → ZrMe3⁻ + Cp", "eV": {"ωB97M-V": 4.05, "PBE0-D3(BJ)": 3.96, "r²SCAN-D4": 3.85, "B2GP-PLYP-D3(BJ)": 4.1}, "agreement": "They agree on its sign, and span 0.25 eV (6% of ωB97M-V's).", "of_which_eV": {"zero-point": -0.29, "spin–orbit": 0.0}, "dissociation_energy_of_ZrCpMe3⁻_into_these_in_ωB97M-V_eV": 4.14}, {"dissociative attachment": "e⁻ + ZrCpMe3 → ZrMe3 + Cp⁻", "eV": {"ωB97M-V": 2.72, "PBE0-D3(BJ)": 2.6, "r²SCAN-D4": 2.51, "B2GP-PLYP-D3(BJ)": 2.81}, "agreement": "They agree on its sign, and span 0.30 eV (11% of ωB97M-V's).", "of_which_eV": {"zero-point": -0.22, "spin–orbit": 0.0}, "dissociation_energy_of_ZrCpMe3⁻_into_these_in_ωB97M-V_eV": 2.81}, {"ion pair": "e⁻ + ZrCpMe3 → ZrMe3⁺ + Cp⁻ + e⁻", "eV": {"ωB97M-V": 8.99, "PBE0-D3(BJ)": 8.87, "r²SCAN-D4": 8.79, "B2GP-PLYP-D3(BJ)": 9.08}, "agreement": "They agree on its sign, and span 0.29 eV (3% of ωB97M-V's).", "of_which_eV": {"zero-point": -0.2, "spin–orbit": 0.0}}]}, {"parts": [{"species": "ZrCpMe2", "name": "(cyclopentadienyl)dimethylzirconium", "spins": {"ZrCpMe2": "doublet", "ZrCpMe2⁺": "singlet", "ZrCpMe2⁻": "singlet"}, "in_ωB97M-V_eV": {"adiabatic ionisation energy": 5.93, "adiabatic electron affinity": 0.3}}, {"species": "CH3", "name": "methyl radical", "spins": {"CH3": "doublet", "CH3⁺": "singlet", "CH3⁻": "singlet"}, "in_ωB97M-V_eV": {"adiabatic ionisation energy": 9.74, "adiabatic electron affinity": 0.05}}], "thresholds": [{"bond dissociation energy at 0 K": "ZrCpMe3 → ZrCpMe2 + CH3", "eV": {"ωB97M-V": 3.09, "PBE0-D3(BJ)": 2.99, "r²SCAN-D4": 2.88, "B2GP-PLYP-D3(BJ)": 3.07}, "agreement": "They agree on its sign, and span 0.21 eV (7% of ωB97M-V's).", "of_which_eV": {"zero-point": -0.17, "spin–orbit": 0.0}}, {"dissociative ionisation": "e⁻ + ZrCpMe3 → ZrCpMe2⁺ + CH3 + 2 e⁻", "eV": {"ωB97M-V": 9.02, "PBE0-D3(BJ)": 8.84, "r²SCAN-D4": 8.76, "B2GP-PLYP-D3(BJ)": 8.95}, "agreement": "They agree on its sign, and span 0.26 eV (3% of ωB97M-V's).", "of_which_eV": {"zero-point": -0.1, "spin–orbit": 0.0}, "dissociation_energy_of_ZrCpMe3⁺_into_these_in_ωB97M-V_eV": 0.82}, {"dissociative ionisation": "e⁻ + ZrCpMe3 → ZrCpMe2 + CH3⁺ + 2 e⁻", "eV": {"ωB97M-V": 12.83, "PBE0-D3(BJ)": 12.98, "r²SCAN-D4": 13.04, "B2GP-PLYP-D3(BJ)": 12.85}, "agreement": "They agree on its sign, and span 0.21 eV (2% of ωB97M-V's).", "of_which_eV": {"zero-point": -0.13, "spin–orbit": 0.0}, "dissociation_energy_of_ZrCpMe3⁺_into_these_in_ωB97M-V_eV": 4.62}, {"dissociative attachment": "e⁻ + ZrCpMe3 → ZrCpMe2⁻ + CH3", "eV": {"ωB97M-V": 2.79, "PBE0-D3(BJ)": 2.76, "r²SCAN-D4": 2.64, "B2GP-PLYP-D3(BJ)": 2.68}, "agreement": "They agree on its sign, and span 0.15 eV (5% of ωB97M-V's).", "of_which_eV": {"zero-point": -0.24, "spin–orbit": 0.0}, "dissociation_energy_of_ZrCpMe3⁻_into_these_in_ωB97M-V_eV": 2.88}, {"dissociative attachment": "e⁻ + ZrCpMe3 → ZrCpMe2 + CH3⁻", "eV": {"ωB97M-V": 3.04, "PBE0-D3(BJ)": 3.06, "r²SCAN-D4": 3.01, "B2GP-PLYP-D3(BJ)": 3.12}, "agreement": "They agree on its sign, and span 0.11 eV (4% of ωB97M-V's).", "of_which_eV": {"zero-point": -0.2, "spin–orbit": 0.0}, "dissociation_energy_of_ZrCpMe3⁻_into_these_in_ωB97M-V_eV": 3.13}, {"ion pair": "e⁻ + ZrCpMe3 → ZrCpMe2⁺ + CH3⁻ + e⁻", "eV": {"ωB97M-V": 8.97, "PBE0-D3(BJ)": 8.92, "r²SCAN-D4": 8.89, "B2GP-PLYP-D3(BJ)": 9.0}, "agreement": "They agree on its sign, and span 0.11 eV (1% of ωB97M-V's).", "of_which_eV": {"zero-point": -0.13, "spin–orbit": 0.0}}]}], "notes": ["In ωB97M-V the lowest dissociative ionisation here is e⁻ + ZrCpMe3 → ZrCpMe2⁺ + CH3 + 2 e⁻, at 9.02 eV. It's the lowest in the other methods too.", "In ωB97M-V the lowest dissociative attachment here is e⁻ + ZrCpMe3 → ZrMe3 + Cp⁻, at 2.72 eV. Another is lower in B2GP-PLYP-D3(BJ)."]}, "structures": [{"species": "ZrCpMe3", "spin": "singlet", "in_ωB97X-D3(BJ)": {"parts": [{"part": "Zr", "count": 1, "Hirshfeld_charge_e": 0.63}, {"part": "Cp", "count": 1, "distances_Å": {"Zr–C": [2.504, 2.508, 2.508, 2.509, 2.509]}, "Hirshfeld_charge_e": 0.01}, {"part": "Me", "count": 3, "distances_Å": {"Zr–C": 2.23}, "Hirshfeld_charge_e": -0.21}], "angles_degrees": {"C–Zr–C": [106, 107], "C–Zr–Cp": [112, 113]}, "zero_point_energy_eV": 5.101, "atoms_Å": "Zr 0.000 0.000 0.000; C -1.597 -1.460 -1.271; C -0.710 -2.329 -0.588; C 0.587 -2.159 -1.134; C 0.501 -1.179 -2.156; C -0.845 -0.748 -2.239; H -2.664 -1.352 -1.077; H -0.974 -2.995 0.235; H 1.489 -2.681 -0.816; H 1.329 -0.805 -2.759; H -1.230 0.016 -2.916; C 1.532 -0.620 1.497; H 2.542 -0.745 1.066; H 1.592 0.204 2.237; H 1.291 -1.544 2.052; C -1.820 0.584 1.150; H -1.485 1.329 1.900; H -2.300 -0.244 1.701; H -2.598 1.069 0.533; C 0.778 1.868 -0.936; H 0.906 2.598 -0.110; H 0.101 2.329 -1.676; H 1.764 1.746 -1.418"}}, {"species": "ZrCpMe3⁺", "spin": "doublet", "⟨S²⟩_in_ωB97M-V": 0.75, "starts_relaxed": {"by the learned potential": 24, "by DFT": 3}, "in_ωB97X-D3(BJ)": {"parts": [{"part": "Zr", "count": 1, "Hirshfeld_charge_e": 0.69, "Hirshfeld_spin": 0.14}, {"part": "Cp", "count": 1, "distances_Å": {"Zr–C": [2.443, 2.446, 2.462, 2.471, 2.471]}, "Hirshfeld_charge_e": 0.22, "Hirshfeld_spin": 0.03}, {"part": "Me", "count": 2, "distances_Å": {"Zr–C": 2.172}, "Hirshfeld_charge_e": -0.11, "Hirshfeld_spin": 0.0}, {"part": "Me", "count": 1, "distances_Å": {"Zr–C": 2.556}, "Hirshfeld_charge_e": 0.31, "Hirshfeld_spin": 0.82}], "angles_degrees": {"C–Zr–C": [105], "C–Zr–Cp": [111, 119]}, "zero_point_energy_eV": 5.059, "atoms_Å": "Zr 0.000 0.000 0.000; C -1.552 -1.448 -1.265; C -0.654 -2.304 -0.571; C 0.646 -2.092 -1.090; C 0.551 -1.100 -2.110; C -0.807 -0.714 -2.224; H -2.632 -1.392 -1.113; H -0.915 -3.001 0.228; H 1.553 -2.608 -0.776; H 1.375 -0.715 -2.710; H -1.202 0.029 -2.918; C 1.525 -0.611 1.421; H 2.540 -0.567 0.987; H 1.468 0.210 2.173; H 1.423 -1.571 1.951; C -1.948 0.823 1.435; H -1.545 1.537 2.162; H -2.140 -0.212 1.756; H -2.447 1.206 0.534; C 0.803 1.790 -0.931; H 0.711 2.543 -0.116; H 0.359 2.212 -1.845; H 1.887 1.657 -1.110"}}, {"species": "ZrCpMe3⁻", "spin": "doublet", "⟨S²⟩_in_ωB97M-V": 0.75, "starts_relaxed": {"by the learned potential": 24, "by DFT": 2}, "in_ωB97X-D3(BJ)": {"parts": [{"part": "Zr", "count": 1, "Hirshfeld_charge_e": 0.44, "Hirshfeld_spin": 0.69}, {"part": "Cp", "count": 1, "distances_Å": {"Zr–C": [2.452, 2.499, 2.502, 2.626, 2.627]}, "Hirshfeld_charge_e": -0.36, "Hirshfeld_spin": 0.2}, {"part": "Me", "count": 2, "distances_Å": {"Zr–C": 2.315}, "Hirshfeld_charge_e": -0.35, "Hirshfeld_spin": 0.03}, {"part": "Me", "count": 1, "distances_Å": {"Zr–C": 2.328}, "Hirshfeld_charge_e": -0.38, "Hirshfeld_spin": 0.04}], "angles_degrees": {"C–Zr–C": [90, 117], "C–Zr–Cp": [108, 144]}, "zero_point_energy_eV": 5.029, "atoms_Å": "Zr 0.000 0.000 0.000; C 0.379 -2.156 -1.211; C -0.796 -1.536 -1.738; C -1.785 -1.599 -0.708; C -1.232 -2.282 0.411; C 0.097 -2.623 0.102; H 1.338 -2.250 -1.725; H -0.935 -1.159 -2.751; H -2.794 -1.187 -0.763; H -1.733 -2.450 1.365; H 0.810 -3.101 0.774; C 2.205 -0.155 0.689; H 2.876 -0.011 -0.186; H 2.409 0.693 1.375; H 2.530 -1.080 1.201; C -1.536 0.814 1.530; H -1.025 1.575 2.154; H -2.024 0.097 2.216; H -2.345 1.351 0.987; C 0.390 2.165 -0.761; H 0.751 2.819 0.062; H -0.522 2.645 -1.172; H 1.160 2.204 -1.558"}}], "notes_on_the_results": {"doubts": ["The methods disagree on the spin of ZrCpMe2⁻: the triplet is lower in PBE0-D3(BJ) and r²SCAN-D4, by up to 0.16 eV. The relaxed ZrCpMe2⁻ is taken as the singlet in every method."]}, "run_times": ["ωB97X-D3(BJ) relaxations of a neutral species, with its vibrations, and its single points in four functionals and with spin–orbit coupling, and its ions at that structure, its Hartree–Fock orbitals and its dipole in small fields, in PySCF, 2 runs (19 to 23 atoms): 1,567 to 1,809 s each on 8 vCPUs (AMD EPYC).", "search over the ions' shapes, conformers and spins, with the learned potential OrbMol-v2, 5 runs (4 to 23 atoms): 24 to 283 s each on 4 vCPUs (AMD EPYC, Intel Xeon).", "ωB97X-D3(BJ) relaxations of a cation, with its vibrations, and its single points in four functionals and with spin–orbit coupling, in PySCF, 2 runs (19 to 23 atoms): 1,029 to 1,588 s each on 8 vCPUs (AMD EPYC).", "ωB97X-D3(BJ) relaxations of an anion, with its vibrations, and its single points in four functionals and with spin–orbit coupling, in PySCF, 2 runs (19 to 23 atoms): 1,763 to 3,135 s each on 8 vCPUs (AMD EPYC).", "ωB97X-D3(BJ) relaxations of a neutral species, with its vibrations, and its single points in four functionals and with spin–orbit coupling, and its ions at that structure, its Hartree–Fock orbitals and its dipole in small fields, in PySCF, 3 runs (4 to 13 atoms): 35 to 880 s each on 4 vCPUs (AMD EPYC, Intel Xeon).", "ωB97X-D3(BJ) relaxations of a cation, with its vibrations, and its single points in four functionals and with spin–orbit coupling, in PySCF, 3 runs (4 to 13 atoms): 17 to 537 s each on 4 vCPUs (AMD EPYC).", "ωB97X-D3(BJ) relaxations of an anion, with its vibrations, and its single points in four functionals and with spin–orbit coupling, in PySCF, 3 runs (4 to 13 atoms): 29 to 673 s each on 4 vCPUs (AMD EPYC)."]}